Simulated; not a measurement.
{"formula": "CrO2", "space_group": "P4_2/mnm", "property": "plasma frequency and Fermi velocity", "method": {"name": "r²SCAN+U (U = 1 eV on Cr)", "program": "The DFT code and BoltzTraP2 26.3.1", "known_error": "In our tests on 28 metals, its plasma frequencies missed the measured ones by 13% in the median and were mostly too high, most of all in the magnets Fe and FeSn, at 1.7 and 2.6 times the measured."}, "notes": ["BoltzTraP2 interpolated the bands from 2112 irreducible k-points. The sums over the Fermi surface are at 300 K, without spin–orbit coupling. The plasma frequency is Drude's, unscreened. All electrons are taken to have one mean free path λ, which isn't calculated. Correlations that make electrons heavier are left out.", "These figures depend on the U, and this method can leave a real Mott insulator metallic.", "These are the figures of the magnetic order that is given, and can change much with that order.", "The remaining notes are on the crystal's structure and ground state.", "r²SCAN+U can choose the wrong magnetic order, or give one to a crystal that really has none."], "caution": "The crystal's structure or ground state is in some doubt; see the notes after the results.", "structure": {"cell": {"a": 4.41, "c": 2.925}, "sites": [["Cr", "2a", 0, 0, 0], ["O", "4f", 0.3025, 0.3025, 0]], "relaxed_in": "r²SCAN+U (U = 1 eV on Cr)", "starting_structure": "a measured one from the Crystallography Open Database"}, "values": {"plasma_frequency_eV": 2.06, "rms_fermi_velocity_1e5_m_per_s": 3.33, "resistivity_times_mean_free_path_1e-16_ohm_m2": 39.4, "lowest_plasma_frequency_eV": 1.82, "highest_plasma_frequency_eV": 2.17, "resistivity_times_mean_free_path_along_best_axis_1e-16_ohm_m2": 36.1, "resistivity_times_mean_free_path_along_worst_axis_1e-16_ohm_m2": 48.2, "spin_polarisation_of_current_percent": 100}, "measured": ["Measured on CrO2 (rutile, P42/mnm): plasma energy 2 eV (film, approximate, decoupled (unscreened) plasma energy, optical reflectivity)."], "ground_state": {"method": "r²SCAN+U", "program": "dft", "energy_above_hull_meV_per_atom": 0, "magnetic_order": "ferromagnetic"}, "notes_on_the_results": {"notes": ["The plasma frequency is 2.17 eV in the ab plane and 1.82 along c, with a root mean square of 2.06.", "The resistivity times λ is 36.1 × 10⁻¹⁶ Ω m² in the ab plane and 48.2 along c, with a harmonic mean of 39.4.", "The mean plasma frequency is 2.06 eV for the majority spin and 0.00 eV for the minority spin, which add in squares. In these sums the two spins have 0.14 and 0.00 states per eV and atom. With one relaxation time, the current's spin polarisation is 100%, in favour of the majority spin.", "The remaining notes are on the crystal's structure and ground state.", "The crystal comes out as a metal with its U, which suits insulators: a U favours moments, and an order of charges or orbitals that would open a gap can be missed."]}, "run_times": {"this_property": ["r²SCAN+U single point with band energies (6 atoms, 1,536 k-points, bands at 135 k-points, spin-polarised): 23 s on 4 vCPUs (AMD EPYC).", "r²SCAN+U single point with band energies, 7 runs (6 atoms, 1,536 k-points, spin-polarised): from 7 s (bands at 320 k-points) to 26 s (bands at 792 k-points) on 16 vCPUs (AMD EPYC), summing to 2.1 min.", "BoltzTraP2, band interpolation and Boltzmann transport, 4 runs (6 atoms, 4 bands): from 4 s (135 irreducible k-points) to 37 s (2,112 irreducible k-points) on 4 vCPUs (Intel Xeon), summing to 54 s.", "Together these used 40 vCPU-minutes."]}}